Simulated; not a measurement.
{"formula": "In4Sb3As", "space_group": "P-43m", "property": "core-level binding energy in X-ray photoemission", "of": {"line": "Sb 3d5/2"}, "method": {"name": "HSE06 without the valence electrons' spin–orbit coupling, with a core electron taken out of one atom in a supercell of 32 atoms, and the valence electrons relaxed (ΔSCF)", "program": "The DFT code for the core holes in HSE06, with its own PAW data, and the DFT code for the rest", "known_error": "In our tests without moments, this calculation in HSE06 put 15 measured lines of elements past Ti too low by 0.4 to 2.8 eV, so only differences between one element's crystals should be set against measurements. None of those tests took the electron out of a crystal that is treated as having no gap, as is done here."}, "notes": ["The energies are the calculation's own, with no measured line to set their scale. In the supercell, the DFT code's search for a lower state of the electrons was off. Satellites, vibrations and surfaces are left out."], "caution": "The crystal's structure or ground state is in some doubt; see the notes after the results.", "structure": {"cell": {"a": 6.413}, "sites": [["In", "4e", 0.2413, 0.2413, 0.2413], ["Sb", "3c", 0, 0.5, 0.5], ["As", "1a", 0, 0, 0]], "relaxed_in": "r²SCAN+rVV10", "starting_structure": "an ordered model of a disordered alloy, made by putting other elements into a structure from the Materials Project or the Crystallography Open Database and relaxing it with the learned potential PET-OMat"}, "values": {"binding_energy_from_the_fermi_level_eV": 524.73, "counted_from": "the Fermi level"}, "ground_state": {"method": "r²SCAN+rVV10", "program": "dft", "energy_above_hull_meV_per_atom": 15, "magnetic_order": "none"}, "notes_on_the_results": {"notes": ["The same calculation in plain r²SCAN gives 527.36 eV. Part of that difference is the core's own, and alike in all of the element's crystals.", "In rigid bands the hole's electron would lie 0.96 eV above the Fermi level on average, so it was taken out of the supercell. The charged supercell's potential is aligned by the far atoms, with no other correction for its images. The crystal may not screen that charge fully, which would leave the energy a little too low. We haven't tested the supercell's size in HSE06. In HSE06 its levels on this calculation's k-points leave a gap of 0.2 eV. The Fermi level's place within it is set by the smearing, so an energy that is counted from it is uncertain by up to that much.", "With the hole, the DFT code held the valence electrons' net moment at zero.", "The DFT code warns that the energy may depend on the supercell's size.", "The remaining notes are on the crystal's structure and ground state.", "The ground state's bands, in r²SCAN+rVV10, touch or overlap only slightly, and that functional can close a real gap."]}, "run_times": {"this_property": ["HSE06 single point (8 atoms, 108 k-points): 32 s on 16 vCPUs (AMD EPYC).", "r²SCAN+rVV10 single point (8 atoms, 108 k-points): 8 s on 4 vCPUs (AMD EPYC).", "r²SCAN single point (8 atoms, 108 k-points): 9 s on 4 vCPUs (AMD EPYC).", "HSE06 ΔSCF core-level binding energy from a ground state and a spin-polarised core-hole run (32 atoms, 3×3×3 k-mesh): 3.5 min on 16 vCPUs (Intel Xeon).", "r²SCAN ΔSCF core-level binding energy from a ground state and a spin-polarised core-hole run (32 atoms, 3×3×3 k-mesh): 1.7 min on 16 vCPUs (Intel Xeon).", "Together these used 92 vCPU-minutes."]}}